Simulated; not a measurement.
{"formula": "Nd10OSe14", "space_group": "I4_1/acd", "property": "relaxed structure and ground state", "method": {"name": "MS2", "program": "VASP 6.6.1", "in_general": "The crystal is relaxed with density functional theory in VASP, a plane-wave PAW code, using MS2, a meta-GGA functional, with spin. DFT starts from a learned potential's guess (PET-MAD or PET-OMat) where that lies near the starting structure, and from the starting structure too where the guess goes far. A few collinear magnetic orders are tried wherever a moment survives, and the relaxation keeps the starting symmetry unless such an order lowers it. All this is at 0 K, for perfectly ordered crystals, without zero-point energy, spin–orbit coupling, a Hubbard U or long-range dispersion forces. VASP gives the energies, forces and stresses, and our own optimiser moves the atoms and the cell, with the stress corrected for the finite cutoff. In our tests, runs on one structure settled in states up to 0.17 eV per atom apart, and volumes were up to 8% too small.", "caveats": ["Holding 4f in the core can leave false steps in formation energy against La and Lu, which keep it in the valence. We haven't measured them in MS2. A frozen 4f shell overstates the lanthanides' contraction. In our r²SCAN tests against measured cells, insulators' volumes were typically 2% too large with Pr or Nd and 1 to 2% too small with Dy to Tm, against 0.5% too large with Y, La or Lu.", "Our PAW files hold the 4f electrons of Nd in the core, as those of a trivalent ion, so its 4f moments and levels are left out unless a method treats that shell by name."]}, "notes": ["Nd is calculated as trivalent, with its 4f electrons held in the core, so their moment and levels are left out.", "Holding 4f in the core can leave false steps in formation energy against La and Lu, which keep it in the valence. We haven't measured them in MS2. A frozen 4f shell overstates the lanthanides' contraction. In our r²SCAN tests against measured cells, insulators' volumes were typically 2% too large with Pr or Nd and 1 to 2% too small with Dy to Tm, against 0.5% too large with Y, La or Lu."], "values": {"volume_Å3_per_atom": 25.09, "density_g_per_cm3": 6.79, "formation_energy_eV_per_atom": -2.102, "band_gap_eV": 1.61, "least_direct_gap_eV": 1.64, "magnetic_order_without_4f_moments": "none"}, "structure": {"origin_choice": 2, "cell": {"a": 15.599, "c": 20.622}, "sites": [["Nd", "16f", 0.1333, 0.3833, 0.125], ["Nd", "32g", 0.0044, 0.1215, 0.8096], ["Nd", "32g", 0.1307, 0.027, 0.0476], ["O", "8a", 0, 0.25, 0.375], ["Se", "16e", 0.3551, 0, 0.25], ["Se", "32g", 0.022, 0.1183, 0.5022], ["Se", "32g", 0.0386, 0.0698, 0.1716], ["Se", "32g", 0.1573, 0.0708, 0.9074]], "relaxed_in": "MS2", "starting_structure": "a measured one from the Crystallography Open Database", "before_relaxation": {"space_group": "I4_1/acd", "origin_choice": 2, "cell": {"a": 15.598, "c": 20.629}, "sites": [["Nd", "16f", 0.1338, 0.3838, 0.125], ["Nd", "32g", 0.0046, 0.1208, 0.8093], ["Nd", "32g", 0.1296, 0.0269, 0.0474], ["O", "8a", 0, 0.25, 0.375], ["Se", "16e", 0.354, 0, 0.25], ["Se", "32g", 0.0225, 0.1188, 0.5024], ["Se", "32g", 0.0388, 0.0706, 0.1716], ["Se", "32g", 0.157, 0.0711, 0.9073]]}}, "measured": ["The calculation began from the structure of COD 1508489 (Weber et al., Crystals, 2012, doi:10.3390/cryst2031136)."], "notes_on_the_results": {"notes": ["Relaxed Nd₁₀OSe₁₄: space group I4_1/acd, 100 atoms in the primitive cell, 25.09 Å³ per atom, 6.79 g/cm³", "Neighbours: Nd1 has 8 Se at 2.94 to 3.16 Å. Nd2 has 1 O at 2.42 Å and 7 Se at 2.89 to 3.41 Å [1 more Se at 3.99 Å]. Nd3 has 8 Se (7 at 2.93 to 3.05 and 1 at 3.50 Å) and 1 Nd at 3.79 Å. O has 4 Nd at 2.42 Å. Se1 has 6 Nd (2 at 2.95, 2 at 3.15 and 2 at 3.16 Å). Se2 has 5 Nd at 2.89 to 3.41 Å. Se3 has 5 Nd at 2.94 to 3.08 Å. Se4 has 6 Nd at 2.98 to 3.50 Å.", "Formation energy: −2.102 eV per atom, from double hcp Nd (space group P6_3/mmc), O₂ molecules and trigonal Se (space group P3_121).", "Magnetism: no moments survive from a start with parallel spins. Nd's 4f moment is left out, since its 4f electrons are held in the core.", "Band gap (MS2): 1.61 eV, indirect, from Γ to a point near k = (0, 0, 0.33). At their nearest, the two edges' k-points lie 0.10 Å⁻¹ apart. The least direct gap is 1.64 eV, at Γ. Here k is in the reciprocal axes of the conventional cell."]}, "run_times": {"this_calculation": ["The learned potential PET-OMat, first guess at the structure, which DFT may not use (100 atoms): 11 s on 4 vCPUs (AMD EPYC).", "VASP, MS2 single point, 2 runs (100 atoms): 75 min (4 k-points, spin-polarised, light settings) and 86 min (2×2×2 k-mesh) on 16 vCPUs.", "The learned potential PET-OMat, finite-difference Hessian to precondition DFT's relaxation (100 atoms): 17 s on 4 vCPUs (AMD EPYC).", "VASP, MS2 relaxation (100 atoms, 4 k-points, 4 steps): 3.1 h on 16 vCPUs (Intel Xeon).", "VASP, MS2 single point with band energies (100 atoms, 4 k-points, bands at 39 k-points): 5.2 h on 16 vCPUs (Intel Xeon).", "Together these used 176 vCPU-hours."]}}